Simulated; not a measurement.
{"formula": "Ca8Sb5P", "space_group": "I-4", "property": "relaxed structure and formation energy", "method": {"name": "r²SCAN+rVV10", "program": "dft"}, "notes": ["A learned potential took the relaxation's first steps, and DFT finished it. No distortion of lower symmetry was looked for, except any that an order of spins or orbitals brings, so the crystal may be unstable against one.", "The values with spin–orbit coupling rest on a further run, with no atom moved. All the others leave it out.", "The hull is built from a list of measured and predicted phases of these elements, in the same method. Most of those were relaxed by a learned potential and then loosely by DFT, which in a few left the potential's cell as it was.", "The states at the Fermi level are averaged over about 0.1 eV.", "A label such as Ca1 counts that element's sites, in the structure's order.", "The formation energy is relative to fcc Ca, rhombohedral Sb and black P (measured enthalpies usually start from red P or else from white P, which lies higher).", "Our list of phases has no other structure of this formula, so none was compared."], "values": {"formation_energy_eV_per_atom": -1.187, "energy_above_hull_meV_per_atom": 47, "cohesive_energy_eV_per_atom": 3.7, "band_gap_eV": 0.0, "states_at_fermi_level_per_eV_per_atom": 0.64, "unenhanced_sommerfeld_coefficient_mJ_per_K2_per_mol_of_atoms": 1.51, "density_g_per_cm3": 3.95, "volume_Å3_per_atom": 28.81, "magnetic_order": "none", "formation_energy_with_spin_orbit_eV_per_atom": -1.193, "band_gap_with_spin_orbit_eV": 0.0, "states_at_fermi_level_with_spin_orbit_per_eV_per_atom": 0.56, "dimensions_of_bonding": 3, "is_polar": false, "nearest_neighbours_Å": {"Ca–P": 2.96, "Ca–Sb": 3.12}, "neighbours": {"Ca1": "1 P at 2.96 Å, 5 Sb at 3.12 to 3.43 Å and 2 Ca at 3.46 and 3.62 Å", "Ca2": "5 Sb at 3.13 to 3.33 Å, 1 P at 3.24 Å and 3 Ca (1 at 3.45, 1 at 3.46 and 1 at 3.62 Å)", "Sb1": "8 Ca (4 at 3.15 and 4 at 3.41 Å)", "Sb2": "8 Ca at 3.12 to 3.43 Å", "P": "8 Ca (4 at 2.96 and 4 at 3.24 Å)"}, "lowest_mixture_of_other_formulas": [{"formula": "Ca4Sb3", "space_group": "Pbam", "share_of_atoms": 0.833, "formation_energy_eV_per_atom": -1.21, "structure_is_by_analogy": true}, {"formula": "Ca4P3", "space_group": "Pbam", "share_of_atoms": 0.167, "formation_energy_eV_per_atom": -1.353, "structure_is_by_analogy": true}], "energy_above_that_mixture_meV_per_atom": 47}, "structure": {"cell": {"a": 9.272, "c": 9.381}, "sites": [["Ca", "8g", 0.0699, 0.1931, 0.3012], ["Ca", "8g", 0.0741, 0.3292, 0.9579], ["Sb", "2a", 0, 0, 0], ["Sb", "8g", 0.122, 0.2516, 0.6296], ["P", "2c", 0, 0.5, 0.25]], "relaxed_in": "r²SCAN+rVV10", "before_relaxation": {"source": "a calculated one from the Alexandria database", "space_group": "I-4", "cell": {"a": 9.34, "c": 9.47}, "sites": [["Ca", "8g", 0.0691, 0.1947, 0.3017], ["Ca", "8g", 0.0742, 0.3289, 0.9577], ["Sb", "2a", 0, 0, 0], ["Sb", "8g", 0.1219, 0.2519, 0.6298], ["P", "2c", 0, 0.5, 0.25]]}}, "notes_on_the_results": {"notes": ["No lower state came from starting with parallel or opposed spins.", "Its Fermi level lies about 0.7 eV below a gap of about 1.4 eV, with 2 holes between them for every 14 atoms."], "on_the_method": {"known_error": "On compounds with a large volume per atom in our tests, it missed measured formation enthalpies by 0.06 eV per atom and volumes by 1.7% on average. Its competing phases and elements may have used any of our builds. Put on one zero, their energies agreed within 0.13 meV per atom in nine of ten, but about one magnetic run in fifty ended in another state."}}, "run_times": {"relaxation_and_ground_state": ["The learned potential PET-MAD, first guess at the structure, which DFT may not use (14 atoms): 8 s on 4 vCPUs (Intel Xeon).", "r²SCAN+rVV10 single point, 2 runs (14 atoms): 20 s (96 k-points, light settings) and 25 s (3×3×3 k-mesh, spin-polarised) on 4 vCPUs (AMD EPYC).", "r²SCAN+rVV10 single point, 9 runs: from 12 s to 35 s (both of those: 14 atoms, 96 k-points, spin-polarised, light settings) on 16 vCPUs (AMD EPYC), summing to 3.1 min.", "r²SCAN+rVV10 relaxation (14 atoms, 96 k-points, 4 steps): 15 s on 16 vCPUs (AMD EPYC).", "r²SCAN+rVV10 single point with band energies (14 atoms, 108 k-points, bands at 89 k-points): 25 s on 16 vCPUs (AMD EPYC).", "r²SCAN+rVV10 single point with density of states (14 atoms, 4×4×4 k-mesh, 8×8×8 k-mesh for the density of states): 20 s on 16 vCPUs (AMD EPYC).", "r²SCAN+rVV10+SOC single point with density of states (14 atoms, 4×4×4 k-mesh, 8×8×8 k-mesh for the density of states): 47 s on 16 vCPUs (AMD EPYC).", "Together these used 82 vCPU-minutes."]}}